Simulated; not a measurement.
{"formula": "Sr2RhZn", "space_group": "Amm2", "property": "relaxed structure and formation energy", "method": {"name": "r²SCAN", "program": "dft", "known_error": "On alloys and other crystals with few anions or none in our tests, it missed measured formation enthalpies by 0.05 eV per atom and volumes by 1.5% on average. Its competing phases and elements may have used any of our builds. Put on one zero, their energies agreed within 0.13 meV per atom in nine of ten, but about one magnetic run in fifty ended in another state."}, "notes": ["A learned potential took the relaxation's first steps, and DFT finished it. No distortion of lower symmetry was looked for, except any that an order of spins or orbitals brings, so the crystal may be unstable against one.", "The hull is built from a list of measured and predicted phases of these elements, in the same method. Most of those were relaxed by a learned potential and then loosely by DFT, which in a few left the potential's cell as it was.", "In our tests the cohesive energies of 22 transition metals missed by 0.4 eV per atom on average, and a compound carries its elements' errors in proportion.", "The states at the Fermi level are averaged over about 0.1 eV.", "A label such as Sr1 counts that element's sites, in the structure's order.", "The formation energy is relative to fcc Sr (ferromagnetic in r²SCAN, unlike the real metal; the moments lower that metal by about 8 meV per Sr atom), fcc Rh and hcp Zn."], "structure": {"cell": {"a": 4.369, "b": 4.521, "c": 11.47}, "sites": [["Sr", "2a", 0, 0, 0], ["Sr", "2b", 0.5, 0, 0.279], ["Rh", "2a", 0, 0, 0.6884], ["Zn", "2b", 0.5, 0, 0.5839]], "relaxed_in": "r²SCAN", "before_relaxation": {"source": "a calculated one from the Alexandria database", "space_group": "Amm2", "cell": {"a": 4.429, "b": 4.513, "c": 11.461}, "sites": [["Sr", "2a", 0, 0, 0], ["Sr", "2b", 0.5, 0, 0.2803], ["Rh", "2a", 0, 0, 0.6922], ["Zn", "2b", 0.5, 0, 0.5834]]}}, "values": {"formation_energy_eV_per_atom": -0.32, "energy_above_hull_meV_per_atom": 53, "cohesive_energy_eV_per_atom": 2.95, "band_gap_eV": 0.0, "states_at_fermi_level_per_eV_per_atom": 0.47, "unenhanced_sommerfeld_coefficient_mJ_per_K2_per_mol_of_atoms": 1.11, "density_g_per_cm3": 5.04, "volume_Å3_per_atom": 28.32, "magnetic_order": "none", "dimensions_of_bonding": 3, "is_polar": true, "nearest_neighbours_Å": {"Rh–Zn": 2.49, "Sr–Rh": 3.13, "Sr–Zn": 3.18}, "neighbours": {"Sr1": "3 Rh (2 at 3.13 and 1 at 3.57 Å), 4 Zn at 3.29 Å and 6 Sr (2 at 3.87 and 4 at 4.04 Å)", "Sr2": "3 Zn (2 at 3.18 and 1 at 3.50 Å), 4 Rh at 3.31 Å and 6 Sr (2 at 3.87 and 4 at 4.04 Å)", "Rh": "2 Zn at 2.49 Å (122° apart) and 7 Sr (2 at 3.13, 4 at 3.31 and 1 at 3.57 Å)", "Zn": "2 Rh at 2.49 Å (122° apart) and 7 Sr (2 at 3.18, 4 at 3.29 and 1 at 3.50 Å)"}, "lowest_mixture_of_other_formulas": [{"formula": "SrRhZn", "space_group": "P4/nmm", "share_of_atoms": 0.536, "formation_energy_eV_per_atom": -0.412, "structure_is_by_analogy": true}, {"formula": "Sr6Rh", "space_group": "Pnma", "share_of_atoms": 0.25, "formation_energy_eV_per_atom": -0.149, "structure_is_from": "Alexandria"}, {"formula": "Sr3RhZn2", "space_group": "Pnma", "share_of_atoms": 0.214, "formation_energy_eV_per_atom": -0.313, "structure_is_from": "Alexandria"}], "energy_above_that_mixture_meV_per_atom": 5}, "notes_on_the_results": {"notes": ["The crystal lies 53 meV per atom above another structure of this formula, one from Alexandria in space group R3m. That structure has a formation energy of −0.373 eV per atom and 32.6 Å³ per atom, and is listed with 4 atoms in its primitive cell. On its own mesh of k-points, that structure's gap is zero in r²SCAN.", "No lower state came from starting with parallel or opposed spins."]}, "run_times": {"relaxation_and_ground_state": ["The learned potential PET-MAD, first guess at the structure, which DFT may not use (4 atoms): 13 s on 4 vCPUs (AMD EPYC).", "r²SCAN single point, 9 runs: from 11 s (4 atoms, 256 k-points, light settings) to 34 s (8 atoms, 128 k-points, spin-polarised, light settings) on 4 vCPUs (Intel Xeon), summing to 3.3 min.", "r²SCAN relaxation (4 atoms, 320 k-points, 5 steps): 28 s on 4 vCPUs (Intel Xeon).", "r²SCAN relaxation (4 atoms, 1,944 k-points, 6 steps): 30 s on 16 vCPUs (Intel Xeon).", "r²SCAN single point with band energies (4 atoms, 420 k-points, bands at 304 k-points): 18 s on 4 vCPUs (Intel Xeon).", "Together these used 25 vCPU-minutes."]}}